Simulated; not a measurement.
{"formula": "NiPS3", "space_group": "C2/m", "property": "relaxed structure and ground state", "method": {"name": "r²SCAN", "program": "VASP 6.6.1", "in_general": "The crystal is relaxed with density functional theory in VASP, a plane-wave PAW code, using r²SCAN, a meta-GGA functional, with spin. DFT starts from a learned potential's guess (PET-MAD or PET-OMat) where that lies near the starting structure, and from the starting structure too where the guess goes far. A few collinear magnetic orders are tried wherever a moment survives, and the relaxation keeps the starting symmetry unless such an order lowers it. All this is at 0 K, for perfectly ordered crystals, without zero-point energy, spin–orbit coupling, a Hubbard U or long-range dispersion forces. VASP gives the energies, forces and stresses, and our own optimiser moves the atoms and the cell, with the stress corrected for the finite cutoff."}, "values": {"volume_Å3_per_atom": 19.46, "density_g_per_cm3": 3.17, "formation_energy_eV_per_atom": -0.421, "cohesive_energy_eV_per_atom": 3.79, "band_gap_eV": 1.64, "least_direct_gap_eV": 1.76, "magnetic_order": "antiferromagnetic", "net_spin_moment_μB_per_formula_unit": 0.0, "largest_atomic_spin_moment_μB": 1.4}, "structure": {"cell": {"a": 5.83, "b": 10.098, "c": 6.901, "beta": 106.73}, "sites": [["Ni", "4g", 0, 0.167, 0], ["P", "4i", 0.4437, 0, 0.8364], ["S", "4i", 0.2386, 0, 0.2313], ["S", "8j", 0.2493, 0.3297, 0.2313]], "relaxed_in": "r²SCAN", "starting_structure": "a calculated one from the Materials Project", "before_relaxation": {"space_group": "C2/m", "cell": {"a": 5.82, "b": 10.084, "c": 6.896, "beta": 106.22}, "sites": [["Ni", "4g", 0, 0.1669, 0], ["P", "4i", 0.4448, 0, 0.8351], ["S", "4i", 0.2305, 0, 0.2293], ["S", "8j", 0.2492, 0.3271, 0.2292]]}}, "notes_on_the_results": {"notes": ["Relaxed NiPS₃: space group C2/m, 10 atoms in the primitive cell, 19.46 Å³ per atom, 3.17 g/cm³", "Neighbours: Ni has 6 S (2 at 2.45 and 4 at 2.46 Å) [NiS₆ octahedron, angles 85 to 96°]. P has 3 S (2 at 2.03 and 1 at 2.04 Å) and 1 P at 2.16 Å. S1 has 1 P at 2.04 Å and 2 Ni at 2.46 Å. S2 has 1 P at 2.03 Å and 2 Ni at 2.45 and 2.46 Å. The shortest Ni–Ni distance is 3.36 Å.", "The strongest bonds, judged by their lengths, form layers, and the shortest contact between those is P–S at 4.00 Å.", "Formation energy: −0.421 eV per atom, from ferromagnetic fcc Ni (space group Fm-3m), black P (space group Cmce; measured enthalpies usually start from red P or else from white P, which lies higher) and orthorhombic S₈ (space group Fddd).", "Magnetism: antiferromagnetic, with no net moment. Spins are opposed in 1/3 of the Ni–Ni pairs at 3.37 Å. The spins form (110) layers 1.6 to 3.3 Å apart, two up and two down. The moments within atomic spheres, whose radii are about 0.4 of each atom's shortest bond and so grow with it, are Ni ±1.40; S1 ±0.07; S2 ±0.07 and 0.00 μB.", "This is the lowest state found from 13 collinear starts. On the structure relaxed from parallel spins, rougher runs with fewer k-points give the states these energies in meV per Ni, by the share of Ni–Ni pairs that are opposed: this order (1/3 at 3.37 Å, half at 6.87 Å and none at 6.89 Å), −59; 1/3 at 3.37 Å, half at 6.87 Å and all at 6.89 Å, −57; 1/3 at 3.37 Å, none at 6.87 Å and none at 6.89 Å, −53; 1/3 at 3.37 Å, all at 6.87 Å and all at 6.89 Å, −52; all at 3.37 Å, all at 6.87 Å and none at 6.89 Å, −46; parallel, 0. With each relaxed and with the full k-points, this state lies 52 meV per Ni below parallel spins. The list leaves out further states, from −46 up.", "Band gap (r²SCAN): 1.64 eV, indirect. The least direct gap is 1.76 eV. That is in the zone of the magnetic cell, which is twice as large as the crystal's primitive cell and folds its bands."]}, "run_times": {"this_calculation": ["VASP, r²SCAN single point, 14 runs (light settings): from 91 s (10 atoms, 3×3×3 k-mesh) to 8.3 min (20 atoms, 12 k-points, spin-polarised) on 4 vCPUs (AMD EPYC), summing to 70 min.", "VASP, r²SCAN single point, 4 runs (20 atoms, 18 k-points, spin-polarised, light settings): 2.5 to 4.4 min each on 16 vCPUs, summing to 14 min.", "The learned potential PET-OMat, finite-difference Hessian to precondition DFT's relaxation, 4 runs: from 7 s (10 atoms) to 12 s (20 atoms) on 4 vCPUs, summing to 41 s.", "VASP, r²SCAN relaxation, 3 runs (spin-polarised): from 7.6 min (10 atoms, 100 k-points, 3 steps) to 18 min (20 atoms, 18 k-points, 5 steps) on 16 vCPUs (AMD EPYC), summing to 39 min.", "VASP, r²SCAN relaxation (20 atoms, 60 k-points, spin-polarised, 3 steps): 27 min on 32 vCPUs (AMD EPYC).", "VASP, r²SCAN single point with band energies (20 atoms, 60 k-points, bands at 160 k-points, spin-polarised): 51 min on 32 vCPUs (AMD EPYC).", "Together these used 60 vCPU-hours."]}}